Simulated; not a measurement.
{"material": "amorphous SiO₂/largely crystalline HfO₂ with an oxide layer of 50% Al and 50% Ti, at 3.6×10¹⁴ cations/cm²", "family": "thinner and thicker dipole layers between amorphous silica and largely crystalline hafnia", "design": {"dopant": "Al", "codopant": "Ti", "share": 50, "cations": 4}, "added_cations_1e14_per_cm2": {"Al": 1.81, "Ti": 1.81}, "method": "Learned potentials made this structure. NEP89 quenched the two films, and PET-MAD relaxed them, and then, with every mass set to 25 u, melted the middle of the stack at 5000 K, held it at 3200 K for 4.5 ps, cooled it to 1400 K in 9 ps and then to 100 K, and relaxed it. r²SCAN at 500 eV (PAW, Γ point, dipole correction) then relaxed it for up to 12 steps, towards 0.12 eV/Å. Atoms tagged 0 stayed where the potentials put them, and those tagged 2 moved as one body. The undoped stacks' and crystalline oxides' values were calculated beforehand in the DFT code, with the same PAW files. A threshold shift is the vacuum step of a blank, which is the same stack with a layer of HfO₂, less this stack's. The blank's layer has as many cations as this one. What HSE06 adds to the blank is taken from a blank with eight. No cell was tested for whether bonds still join the silica to the hafnia.", "check_against_measurements": "At this dose the method failed its check. With La, Al and Y, mean shifts from the blank were 0.165 V off, where predicting no shift gives 0.166, though the three came out in the measured order. From the stack with no layer, which wasn't the check's zero, they were 0.05 V off. The measured values were interpolated or scaled from other doses, and the other elements and quantities are unchecked at this one. Measured with Al alone, in other stacks: +40 mV for each 10¹⁴/cm² (Suarez-Segovia et al., IEEE Electron Device Letters), and +0.12 V for 0.56 nm of its oxide (Zheng et al., IEEE Transactions on Electron Devices, 2022). Measured with Ti alone, in other stacks: about +0.25 V for 1 nm of its oxide (Maeng et al., Applied Physics Letters 96, 082905, 2010).", "limits": "There is no silicon channel, gate metal or fixed charge, and the layer was put at the interface by hand. The potentials have no explicit long-range electrostatics. PET-MAD's energies favour large dipoles more than r²SCAN's do, so it probably exaggerates differences between layers. The slab's free faces can set its gap. The melt's height is fixed by an assumed volume for each oxide, which the added thickness mostly repeats.", "note": "This is one small glass. Its step scatters from glass to glass by 0.6 to 1.2 V, depending on the layer, so only the mean of many is a prediction. A state's shares are as the DFT code divides it among the atoms, and another division would give other shares.", "zero_of_the_shifts": "The blank only adds HfO₂ to HfO₂, which should shift nothing, yet its vacuum step lies 0.21 ± 0.05 V from that of the stack with no layer, for an unknown cause. So the zero of these shifts is unsure by about that much, and those from the blank were mostly more negative than the measured ones.", "threshold_shift_of_all_cells_V": {"mean": 0.027, "standard_error": 0.071, "cells": 127, "mean_from_the_stack_with_no_layer": 0.244}, "r2SCAN": {"vacuum_step_hafnia_less_silica_eV": -1.324, "slab_gap_eV": 3.839, "highest_filled_state_shares": {"Si": 0.0, "O": 0.95, "Hf": 0.05, "Al": 0.0, "Ti": 0.0}, "lowest_empty_state_shares": {"Si": 0.01, "O": 0.22, "Hf": 0.09, "Al": 0.0, "Ti": 0.68}, "threshold_shift_V": -0.496, "largest_force_left_eV_per_angstrom": 0.066, "dopants": {"Al": {"effective_coordination_number": 4.8, "oxygen_bond_angstrom": 1.877, "share_of_its_oxygens_on_Si": 0.22, "share_of_its_oxygens_on_Hf": 1.0}, "Ti": {"effective_coordination_number": 4.28, "oxygen_bond_angstrom": 1.87, "share_of_its_oxygens_on_Si": 0.2, "share_of_its_oxygens_on_Hf": 0.9}}, "Si_O_Si_bridges": 40, "oxygens_on_one_Si": 16, "O_O_bonds": 0}, "structure_from_the_learned_potentials": {"cell_angstrom": [10.5, 10.5, 28.0], "elements": "Si Si Si O O O O O Si O O O O O O O O O Si O Si O O O Si O O O O O Si O Si O O Si Si O Si Si Si O O O Si O O O Si O O Si O Si Si O O O O O O O O Si O O O Si Si O Si Si Hf O O Hf Hf O Hf O O O O O O Hf O Hf O Hf Hf O O Hf Hf O O O O Hf O O Hf O O O O Hf Hf Hf O Hf O O O O O Hf O O O O O Hf O Hf Hf O Hf O O O Hf O Hf O O O O O Hf O O O O O O O O Al Ti O Al Ti O", "tags": "10100011001001011011010010101011010110001111011001101101000110010101100012212221222112122222121212221112112111221111212111212122111122222121112111111111111", "positions_angstrom": [[4.833, 9.063, 11.262], [5.356, 6.507, 6.071], [3.98, 1.213, 9.727], [4.18, 5.397, 5.91], [1.628, 4.806, 5.839], [1.114, 8.47, 8.005], [5.079, 2.091, 10.595], [2.983, 4.731, 15.112], [8.049, 5.33, 6.283], [6.78, 2.412, 8.736], [3.741, 8.449, 12.285], [6.089, 2.103, 6.219], [2.906, 4.525, 8.134], [2.387, 1.595, 9.864], [0.042, 10.028, 6.206], [9.654, 3.878, 12.357], [5.722, 4.647, 15.493], [6.75, 5.894, 5.478], [2.932, 5.554, 9.343], [6.079, 9.504, 12.27], [1.043, 8.726, 6.413], [5.359, 8.04, 10.079], [2.514, 9.02, 5.854], [9.442, 9.755, 8.539], [0.805, 1.153, 9.69], [4.476, 9.098, 7.757], [2.284, 7.478, 14.581], [7.927, 3.803, 6.791], [1.106, 8.194, 12.442], [8.487, 1.21, 6.988], [9.256, 3.5, 10.816], [10.336, 2.931, 15.306], [0.017, 8.71, 9.163], [2.161, 3.593, 12.446], [3.513, 2.834, 6.197], [2.522, 7.606, 12.944], [6.686, 2.025, 10.278], [0.571, 7.324, 5.752], [4.574, 1.642, 6.57], [4.758, 7.742, 8.591], [2.288, 0.385, 15.075], [7.695, 3.039, 11.021], [4.14, 10.246, 10.409], [7.853, 0.914, 13.132], [0.358, 5.767, 6.192], [10.277, 2.237, 10.437], [0.707, 10.015, 10.113], [5.62, 6.753, 7.654], [9.351, 6.058, 8.717], [1.603, 5.413, 10.323], [9.176, 4.787, 9.777], [4.083, 9.208, 6.176], [3.893, 4.904, 10.533], [2.592, 4.874, 11.565], [9.804, 0.37, 7.41], [9.743, 7.377, 9.605], [4.896, 7.964, 5.452], [0.142, 5.61, 7.812], [4.504, 1.344, 8.175], [7.263, 0.523, 10.579], [4.298, 6.43, 16.686], [0.369, 1.413, 8.115], [4.37, 0.25, 5.753], [4.224, 4.959, 16.099], [9.456, 5.36, 5.456], [2.789, 6.07, 12.597], [3.315, 7.041, 8.758], [0.972, 6.69, 15.156], [7.536, 10.287, 12.006], [8.207, 6.273, 7.603], [3.06, 4.377, 6.511], [7.349, 2.369, 7.2], [9.038, 4.224, 14.157], [9.878, 5.241, 22.492], [6.382, 8.048, 22.547], [6.204, 2.826, 16.554], [1.132, 9.199, 22.116], [9.88, 10.491, 22.493], [8.129, 3.948, 22.121], [6.417, 0.949, 18.882], [1.13, 7.729, 20.726], [1.129, 5.205, 20.534], [2.879, 5.241, 22.487], [10.254, 7.773, 14.895], [1.047, 6.388, 16.723], [2.88, 1.366, 21.017], [2.568, 2.016, 15.371], [8.132, 9.198, 22.121], [6.377, 2.798, 22.548], [6.379, 1.362, 21.023], [1.13, 3.949, 22.116], [8.128, 2.478, 20.734], [4.989, 9.003, 17.097], [2.881, 6.615, 21.018], [8.331, 0.246, 18.409], [4.639, 10.454, 20.535], [1.713, 10.481, 16.542], [2.881, 8.051, 22.543], [4.636, 5.206, 20.536], [4.631, 3.949, 22.118], [3.663, 10.14, 14.703], [2.759, 6.333, 18.924], [1.288, 10.102, 18.428], [8.131, 7.728, 20.732], [7.297, 8.305, 15.12], [9.848, 6.416, 18.936], [8.129, 5.202, 20.537], [10.318, 9.31, 13.462], [8.03, 5.407, 18.389], [1.646, 3.549, 14.369], [4.633, 7.73, 20.729], [9.878, 1.363, 21.02], [3.078, 9.078, 18.711], [1.171, 0.237, 13.91], [5.22, 7.313, 14.407], [0.433, 5.308, 14.405], [8.13, 10.453, 20.538], [4.605, 0.084, 18.37], [6.38, 5.239, 22.495], [10.044, 9.259, 17.95], [6.283, 6.634, 18.896], [4.602, 1.465, 16.957], [1.129, 10.454, 20.534], [5.372, 9.201, 15.126], [9.883, 8.051, 22.544], [4.402, 7.361, 18.36], [4.634, 9.199, 22.118], [1.128, 2.478, 20.726], [0.951, 5.258, 18.354], [6.46, 0.514, 15.429], [7.536, 9.224, 17.593], [9.64, 4.165, 17.919], [6.382, 6.613, 21.022], [4.631, 2.48, 20.728], [9.88, 6.614, 21.019], [6.381, 10.489, 22.496], [2.882, 10.492, 22.486], [8.469, 1.653, 16.919], [2.878, 2.801, 22.542], [8.037, 6.396, 16.598], [8.86, 8.33, 16.446], [4.166, 3.783, 17.218], [9.881, 2.801, 22.545], [10.218, 1.273, 18.715], [1.438, 3.306, 17.543], [7.628, 2.974, 14.938], [8.83, 9.326, 12.127], [7.821, 5.743, 13.854], [6.927, 3.813, 17.994], [3.0, 2.408, 17.265], [6.703, 6.484, 15.015], [9.231, 10.071, 15.164], [10.138, 2.615, 17.241], [8.072, 1.04, 14.957], [2.847, 1.237, 18.764]]}, "structure_after_r2SCAN": {"cell_angstrom": [10.5, 10.5, 28.0], "elements": "Si Si Si O O O O O Si O O O O O O O O O Si O Si O O O Si O O O O O Si O Si O O Si Si O Si Si Si O O O Si O O O Si O O Si O Si Si O O O O O O O O Si O O O Si Si O Si Si Hf O O Hf Hf O Hf O O O O O O Hf O Hf O Hf Hf O O Hf Hf O O O O Hf O O Hf O O O O Hf Hf Hf O Hf O O O O O Hf O O O O O Hf O Hf Hf O Hf O O O Hf O Hf O O O O O Hf O O O O O O O O Al Ti O Al Ti O", "tags": "10100011001001011011010010101011010110001111011001101101000110010101100012212221222112122222121212221112112111221111212111212122111122222121112111111111111", "positions_angstrom": [[4.824, 9.13, 11.216], [5.356, 6.507, 6.071], [3.971, 1.281, 9.719], [4.18, 5.397, 5.91], [1.628, 4.806, 5.839], [1.114, 8.47, 8.005], [5.054, 2.182, 10.586], [2.932, 4.959, 14.955], [8.049, 5.33, 6.283], [6.78, 2.412, 8.736], [3.691, 8.54, 12.188], [6.089, 2.103, 6.219], [2.906, 4.525, 8.134], [2.377, 1.639, 9.856], [0.042, 10.028, 6.206], [9.664, 3.971, 12.311], [5.678, 4.932, 15.307], [6.75, 5.894, 5.478], [2.924, 5.566, 9.324], [6.038, 9.596, 12.258], [1.043, 8.726, 6.413], [5.364, 8.08, 10.068], [2.514, 9.02, 5.854], [9.442, 9.755, 8.539], [0.806, 1.169, 9.686], [4.476, 9.098, 7.757], [2.237, 7.69, 14.464], [7.927, 3.803, 6.791], [1.039, 8.35, 12.332], [8.487, 1.21, 6.988], [9.256, 3.513, 10.794], [10.239, 3.171, 15.202], [0.017, 8.71, 9.163], [2.122, 3.682, 12.394], [3.513, 2.834, 6.197], [2.448, 7.75, 12.83], [6.659, 2.078, 10.275], [0.571, 7.324, 5.752], [4.574, 1.642, 6.57], [4.758, 7.742, 8.591], [2.268, 0.616, 14.901], [7.693, 3.067, 11.018], [4.153, 10.315, 10.371], [7.821, 1.036, 13.008], [0.358, 5.767, 6.192], [10.27, 2.24, 10.448], [0.708, 10.033, 10.101], [5.62, 6.753, 7.654], [9.351, 6.058, 8.717], [1.574, 5.448, 10.263], [9.162, 4.781, 9.747], [4.083, 9.208, 6.176], [3.876, 4.972, 10.543], [2.547, 4.965, 11.529], [9.804, 0.37, 7.41], [9.744, 7.377, 9.603], [4.896, 7.964, 5.452], [0.142, 5.61, 7.812], [4.504, 1.344, 8.175], [7.197, 0.555, 10.508], [4.229, 6.697, 16.516], [0.369, 1.413, 8.115], [4.37, 0.25, 5.753], [4.183, 5.23, 15.918], [9.456, 5.36, 5.456], [2.665, 6.198, 12.523], [3.315, 7.041, 8.758], [0.901, 6.938, 15.016], [7.495, 10.362, 11.941], [8.207, 6.273, 7.603], [3.06, 4.377, 6.511], [7.349, 2.369, 7.2], [8.964, 4.486, 14.033], [9.827, 5.581, 22.297], [6.33, 8.388, 22.353], [6.153, 3.093, 16.367], [1.08, 9.539, 21.922], [9.829, 10.831, 22.298], [8.078, 4.289, 21.926], [6.367, 1.258, 18.684], [1.079, 8.069, 20.531], [1.077, 5.545, 20.339], [2.828, 5.582, 22.293], [10.196, 8.025, 14.743], [0.974, 6.684, 16.58], [2.829, 1.706, 20.823], [2.494, 2.244, 15.246], [8.081, 9.538, 21.926], [6.326, 3.139, 22.354], [6.328, 1.702, 20.828], [1.078, 4.289, 21.921], [8.076, 2.818, 20.54], [4.943, 9.289, 16.916], [2.83, 6.955, 20.823], [8.281, 0.534, 18.229], [4.587, 10.795, 20.34], [1.706, 10.645, 16.349], [2.83, 8.392, 22.348], [4.584, 5.546, 20.341], [4.579, 4.289, 21.923], [3.655, 10.413, 14.502], [2.698, 6.646, 18.738], [1.262, 10.38, 18.252], [8.079, 8.068, 20.537], [7.28, 8.57, 14.955], [9.786, 6.743, 18.734], [8.078, 5.542, 20.343], [10.292, 9.534, 13.326], [7.97, 5.699, 18.212], [1.553, 3.778, 14.284], [4.581, 8.07, 20.535], [9.826, 1.703, 20.826], [3.037, 9.377, 18.556], [1.15, 0.465, 13.733], [5.184, 7.574, 14.281], [0.356, 5.551, 14.299], [8.078, 10.793, 20.343], [4.566, 0.379, 18.175], [6.328, 5.579, 22.3], [9.996, 9.568, 17.791], [6.244, 6.946, 18.702], [4.549, 1.74, 16.76], [1.077, 10.794, 20.339], [5.358, 9.476, 14.951], [9.832, 8.391, 22.349], [4.349, 7.652, 18.167], [4.582, 9.539, 21.924], [1.076, 2.818, 20.532], [0.891, 5.554, 18.194], [6.437, 0.777, 15.287], [7.49, 9.498, 17.429], [9.59, 4.449, 17.798], [6.33, 6.953, 20.827], [4.579, 2.82, 20.534], [9.828, 6.954, 20.825], [6.329, 10.829, 22.302], [2.83, 10.832, 22.292], [8.395, 1.947, 16.754], [2.827, 3.141, 22.347], [8.017, 6.644, 16.4], [8.83, 8.597, 16.317], [4.138, 4.057, 17.04], [9.829, 3.141, 22.35], [10.168, 1.588, 18.522], [1.396, 3.616, 17.34], [7.553, 3.226, 14.741], [8.784, 9.406, 12.026], [7.774, 5.994, 13.637], [6.883, 4.114, 17.778], [2.955, 2.699, 17.082], [6.687, 6.755, 14.827], [9.217, 10.325, 15.037], [10.077, 2.904, 17.099], [8.055, 1.29, 14.82], [2.788, 1.536, 18.556]]}, "run_times": ["melt and quench of 2 cells with the learned potential PET-MAD, 64 runs (155 atoms): 1,878 to 4,129 s each on 4 vCPUs (AMD EPYC, Intel Xeon).", "r²SCAN relaxation, 128 runs (155 atoms): 105 to 705 s each on 16 vCPUs (AMD EPYC, Intel Xeon).", "HSE06 single point, 4 runs (155 atoms): 358 to 824 s each on 16 vCPUs (AMD EPYC, Intel Xeon)."]}